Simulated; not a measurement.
{"formula": "Sc2NiB6", "space_group": "Pbam", "property": "relaxed structure and formation energy", "method": {"name": "r²SCAN", "program": "dft", "known_error": "On alloys and other crystals with few anions or none in our tests, it missed measured formation enthalpies by 0.05 eV per atom and volumes by 1.5% on average. Its competing phases and elements may have used any of our builds. Put on one zero, their energies agreed within 0.13 meV per atom in nine of ten, but about one magnetic run in fifty ended in another state."}, "notes": ["A learned potential took the relaxation's first steps, and DFT finished it. No distortion of lower symmetry was looked for, except any that an order of spins or orbitals brings, so the crystal may be unstable against one.", "The hull is built from a list of measured and predicted phases of these elements, in the same method. Most of those were relaxed by a learned potential and then loosely by DFT, which in a few left the potential's cell as it was.", "In our tests the cohesive energies of 22 transition metals missed by 0.4 eV per atom on average, and a compound carries its elements' errors in proportion.", "The states at the Fermi level are averaged over about 0.1 eV.", "A label such as Sc1 counts that element's sites, in the structure's order.", "The formation energy is relative to hcp Sc (ferromagnetic in r²SCAN, unlike the real metal; the moments lower that metal by about 40 meV per Sc atom), ferromagnetic fcc Ni and α-rhombohedral B.", "Our list of phases has no other structure of this formula, so none was compared."], "structure": {"cell": {"a": 8.831, "b": 11.125, "c": 3.353}, "sites": [["Sc", "4g", 0.0555, 0.1291, 0], ["Sc", "4g", 0.1765, 0.4152, 0], ["Ni", "4g", 0.1431, 0.6816, 0], ["B", "4h", 0.0162, 0.2886, 0.5], ["B", "4h", 0.0536, 0.5646, 0.5], ["B", "4h", 0.1024, 0.9729, 0.5], ["B", "4h", 0.135, 0.8189, 0.5], ["B", "4h", 0.203, 0.239, 0.5], ["B", "4h", 0.2499, 0.0804, 0.5]], "relaxed_in": "r²SCAN", "before_relaxation": {"source": "a calculated one from the Open Quantum Materials Database", "space_group": "Pbam", "cell": {"a": 8.838, "b": 11.127, "c": 3.359}, "sites": [["Sc", "4g", 0.0555, 0.1291, 0], ["Sc", "4g", 0.1767, 0.4151, 0], ["Ni", "4g", 0.1429, 0.6813, 0], ["B", "4h", 0.0165, 0.2886, 0.5], ["B", "4h", 0.0536, 0.5644, 0.5], ["B", "4h", 0.1019, 0.9731, 0.5], ["B", "4h", 0.1348, 0.8191, 0.5], ["B", "4h", 0.2029, 0.2391, 0.5], ["B", "4h", 0.2496, 0.0801, 0.5]]}}, "values": {"formation_energy_eV_per_atom": -0.713, "energy_above_hull_meV_per_atom": 0, "cohesive_energy_eV_per_atom": 6.25, "band_gap_eV": 0.0, "states_at_fermi_level_per_eV_per_atom": 0.33, "unenhanced_sommerfeld_coefficient_mJ_per_K2_per_mol_of_atoms": 0.78, "density_g_per_cm3": 4.3, "volume_Å3_per_atom": 9.15, "magnetic_order": "none", "dimensions_of_bonding": 3, "is_polar": false, "nearest_neighbours_Å": {"B–B": 1.68, "Ni–B": 2.21, "Sc–B": 2.44}, "neighbours": {"Sc1": "12 B at 2.44 to 2.47 Å, 2 Ni at 2.73 and 2.74 Å and 6 Sc at 3.03 to 3.38 Å", "Sc2": "14 B at 2.57 to 2.65 Å, 3 Ni (1 at 2.98, 1 at 3.02 and 1 at 3.05 Å) and 6 Sc at 3.35 to 3.64 Å", "Ni": "10 B at 2.21 to 2.27 Å and 5 Sc at 2.73 to 3.05 Å", "B1, B2, B4 and B5": "3 B at 1.68 to 1.81 Å, 2 Ni at 2.21 to 2.27 Å and 4 Sc at 2.44 to 2.64 Å", "B3": "3 B (1 at 1.74, 1 at 1.77 and 1 at 1.91 Å) and 6 Sc (2 at 2.45, 2 at 2.46 and 2 at 2.65 Å)", "B6": "3 B (1 at 1.74, 1 at 1.77 and 1 at 1.81 Å), 2 Ni at 2.23 Å and 4 Sc (2 at 2.46 and 2 at 2.57 Å)"}, "shortest_distances_of_other_pairs_Å": {"Ni–Ni": 3.35}, "lowest_mixture_of_other_formulas": [{"formula": "ScNiB4", "space_group": "Pbam", "share_of_atoms": 0.667, "formation_energy_eV_per_atom": -0.605, "structure_is_from": "the Materials Project"}, {"formula": "ScB2", "space_group": "P6/mmm", "share_of_atoms": 0.333, "formation_energy_eV_per_atom": -0.903, "structure_is_from": "the Materials Project"}], "energy_above_that_mixture_meV_per_atom": -8}, "notes_on_the_results": {"notes": ["The relaxed crystal is itself among the listed phases, one from OQMD.", "No lower state came from starting with parallel or opposed spins."]}, "run_times": {"relaxation_and_ground_state": ["The learned potential PET-OMat, first guess at the structure, which DFT may not use (36 atoms): 10 s on 4 vCPUs (AMD EPYC).", "r²SCAN single point (36 atoms, 32 k-points, spin-polarised): 43 s on 4 vCPUs (AMD EPYC).", "r²SCAN single point, 10 runs: from 10 s (36 atoms, 96 k-points, light settings) to 44 s (72 atoms, 48 k-points, spin-polarised, light settings) on 16 vCPUs (AMD EPYC), summing to 4.2 min.", "r²SCAN relaxation (36 atoms, 144 k-points, 6 steps): 24 s on 16 vCPUs (AMD EPYC).", "r²SCAN single point with band energies (36 atoms, 144 k-points, bands at 156 k-points): 38 s on 16 vCPUs (AMD EPYC).", "Together these used 87 vCPU-minutes."]}}